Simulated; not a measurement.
{"formula": "HoAuSn", "space_group": "F-43m", "property": "Mössbauer parameters", "of": {"nucleus": "119Sn"}, "method": {"name": "r²SCAN", "program": "our DFT code", "known_error": "In our tests its isomer shifts missed 27 measured ones by 0.12 mm/s on average, and its splittings were typically a quarter off, and too large for tin(II)."}, "notes": ["The parameters are for atoms at rest. Velocities are for the γ ray of 23.87 keV.", "The isomer shift is against CaSnO₃ or SnO₂, from the density at the nucleus by a straight line that is fitted to the measured shifts of 27 sites. How well it ranks similar crystals hasn't been tested. Any hyperfine field from the 4f moments of Ho is left out.", "The values leave out spin–orbit coupling.", "The remaining notes are on the crystal's structure and ground state.", "Ho is calculated as trivalent, with its 4f electrons held in the core, so their moment and levels are left out. Its PAW file is pslibrary's, regenerated with an added f projector that was set by agreement with VASP.", "In an intermetallic compound, boride, carbide or silicide of a transition metal, the gap in r²SCAN can be too wide as well as too narrow.", "With spin–orbit coupling a gap in r²SCAN is usually too narrow, so it needn't be nearer the real one than the gap without.", "The ground state's values with spin–orbit coupling are our DFT code's without it, plus the changes that VASP finds in r²SCAN, since our DFT code can't add it with our PAW files that hold 4f electrons in the core."], "values": {"sites": {"Sn": {"isomer_shift_mm_per_s": 1.72, "quadrupole_splitting_mm_per_s": 0}}}, "structure": {"cell": {"a": 6.657}, "sites": [["Ho", "4a", 0, 0, 0], ["Au", "4c", 0.25, 0.25, 0.25], ["Sn", "4b", 0.5, 0.5, 0.5]], "relaxed_in": "r²SCAN", "starting_structure": "a measured one from the Crystallography Open Database"}, "ground_state": {"method": "r²SCAN", "program": "our DFT code", "energy_above_hull_meV_per_atom": 0, "magnetic_order_without_4f_moments": "none"}, "notes_on_the_results": {"notes": ["By Löwdin's projections, Sn's valence shell holds 1.44 s and 3.22 p electrons. These counts move charge from anions to cations, so they compare only between sites with like neighbours, and to about 0.03 electron. In a few test crystals an s electron was worth about +3.6 mm/s of shift, and a p electron −0.4."]}, "run_times": {"this_property": ["Our DFT code, r²SCAN single point with electric field gradients (3 atoms, 8×8×8 k-mesh): 4 s on 4 vCPUs (AMD EPYC).", "Our DFT code, r²SCAN single point (3 atoms, 8×8×8 k-mesh): 4 s on 4 vCPUs (AMD EPYC).", "Together these used 32 vCPU-seconds."]}}